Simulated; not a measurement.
{"formula": "Sc2ZrF11", "space_group": "Ibam", "property": "magnetic ground state among collinear orders", "method": {"name": "r²SCAN", "program": "dft", "known_error": "On insulators without a U in our tests, it told rightly whether a magnet has a net moment or is an antiferromagnet in 124 of 135, missed measured ordered moments by 0.4 μB on average, and gave an order to 9 of 22 that really have none. Its competing phases and elements may have used any of our builds. Put on one zero, their energies agreed within 0.13 meV per atom in nine of ten, but about one magnetic run in fifty ended in another state."}, "notes": ["The moments are spins alone, and a site's is that within a sphere whose radius is about 0.4 of its atom's shortest bond.", "A label such as F1 counts that element's sites, in the structure's order.", "Where the moments lie on non-metals, the gap in r²SCAN can be far narrower than a hybrid functional's."], "caution": "Some of these results are doubtful; see the notes after them.", "values": {"magnetic_order": "ferromagnetic", "kind_of_order_is_decided_in_this_method": false, "net_moment_μB_per_formula_unit": 1.0, "magnetisation_T": 0.062, "site_moments_μB": {"F1": 0.56, "F2": 0.21}, "list_of_orders": [{"order": "spins opposed in all of the F1–F1 pairs at 5.11 Å and none at 6.15 Å", "energy_meV_per_magnetic_atom": 0.0}, {"order": "parallel spins", "energy_meV_per_magnetic_atom": 0}, {"order": "spins opposed in none of the F1–F1 pairs at 5.11 Å and half at 6.15 Å", "energy_meV_per_magnetic_atom": 0.4}, {"order": "spins opposed in all of the F1–F1 pairs at 5.11 Å and half at 6.15 Å", "energy_meV_per_magnetic_atom": 0.4}]}, "structure": {"cell": {"a": 7.663, "b": 9.614, "c": 10.229}, "sites": [["Sc", "8j", 0.1611, 0.3062, 0], ["Zr", "4a", 0, 0, 0.25], ["F", "4d", 0.5, 0, 0], ["F", "8j", 0.1096, 0.6938, 0], ["F", "16k", 0.101, 0.1694, 0.1437], ["F", "16k", 0.2098, 0.0763, 0.3657]], "relaxed_in": "r²SCAN", "starting_structure": "a calculated one from the Alexandria database"}, "ground_state": {"method": "r²SCAN", "program": "dft", "energy_above_hull_meV_per_atom": 70}, "notes_on_the_results": {"notes": ["By their coarse meshes of k-points, the list's energies can be several meV off.", "The lowest orders that were compared lie within 1 meV per magnetic atom of each other, so in this method the crystal would order only below about 10 K, if at all, unless other pairs of spins couple more strongly.", "The magnetic order is undecided, since the lowest states are too close to rank with confidence. One of them has opposed spins and no net moment, and the values are for another.", "This is the lowest state found from eight collinear starts. The list's distances and energies, per magnetic atom, are from rougher runs with fewer k-points, on the structure relaxed from parallel spins. With the full k-points, and relaxed only where that promised a gain, the best other state lies within 0.1 meV per magnetic atom of it. The list leaves out further states, from +0.4 up. The atoms that count as magnetic here are 1/11 of the F."]}}